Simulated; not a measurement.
{"formula": "HgZnSn2Sb4", "space_group": "I-4", "property": "band gap", "method": {"name": "HSE06, without phonons or spin–orbit coupling, but for the values that name the coupling", "program": "dft", "known_error": "In our tests HSE06 closed several narrow gaps, of up to 0.3 eV, and an optical one of 0.75 eV. A zero can also be false where the real crystal has a lower symmetry."}, "caution": "The crystal's structure or ground state is in some doubt; see the notes after the results.", "values": {"band_gap_eV": 0.0, "band_gap_with_spin_orbit_eV": 0.0}, "structure": {"cell": {"a": 6.393, "c": 12.783}, "sites": [["Hg", "2a", 0, 0, 0], ["Zn", "2c", 0, 0.5, 0.25], ["Sn", "2b", 0, 0, 0.5], ["Sn", "2d", 0, 0.5, 0.75], ["Sb", "8g", 0.2347, 0.2606, 0.1292]], "relaxed_in": "r²SCAN+rVV10", "starting_structure": "a calculated one from the Open Quantum Materials Database"}, "ground_state": {"method": "r²SCAN+rVV10", "program": "dft", "energy_above_hull_meV_per_atom": 26, "band_gap_eV": 0.0, "band_gap_with_spin_orbit_eV": 0.0, "magnetic_order": "none"}, "notes_on_the_results": {"notes": ["The bands touch, cross or nearly do, so any gap is under 0.05 eV.", "The band edges aren't followed once the gap has closed, so how far the bands overlap or have crossed is unknown.", "When HSE06 is made self-consistent with spin–orbit coupling, any gap is still under 0.05 eV.", "The remaining notes are on the crystal's structure and ground state.", "The ground state's bands, in r²SCAN+rVV10, touch or overlap only slightly, and that functional can close a real gap."]}, "run_times": {"this_property": ["HSE06 single point with band energies (8 atoms, 75 k-points, bands at 3 k-points): 1.9 min on 16 vCPUs (AMD EPYC).", "HSE06+SOC single point with band energies (8 atoms, 75 k-points, bands at 1 k-point): 6.2 min on 32 vCPUs (AMD EPYC).", "Together these used 3.8 vCPU-hours."]}}